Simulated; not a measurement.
{"series": "Loss of NEtMe from Te(NEtMe)Z as a radical, in the gas", "what_changes": "the ligand Z, which stays", "about": "These values are gathered from the members' own records, and the series may have further members that aren't given here. A pair of members is compared in the methods that have both. The methods disagree on it if two put it in opposite orders, each by more than any stated margin, and it's otherwise too close to tell if one is within that margin. Signs are counted likewise. A percentage is null where the mean size is within the margin. Agreement between methods doesn't show that they're right.", "quantities": [{"quantity": "the reaction's enthalpy at 298 K, in kJ/mol", "methods_and_checks": ["Single points, in Gaussian bases, on PBE0-D3(BJ) structures, with shared vibrational and spin–orbit terms. CCSD(T) is in a triple-zeta basis, with MP2's correction to quadruple zeta. A member may never have been made. The check that follows covers only the members that are marked as within it. On 36 measured main-group bond enthalpies (nearly all to H, halogens or alkyls, and none of them to Ga or In), ωB97M-V is off by a mean of 10 kJ/mol (3.1%), and passes the marks that were set beforehand."], "members": [{"member": "TeH(NEtMe) (Z = H)", "note": "TeH has a degenerate ground state, whose spin–orbit lowering (about 22 kJ/mol to first order) is treated only roughly, and may be missed in part or wholly. Every method shares that error.", "ωB97M-V": 159.7, "PBE0-D3(BJ)": 158.3, "r²SCAN-D4": 143.6, "ωB97M(2)": 174.0, "CCSD(T)": 171.4}, {"member": "TeMe(NEtMe) (Z = Me)", "note": "TeMe has a degenerate ground state, whose spin–orbit lowering (about 22 kJ/mol to first order) is treated only roughly, and may be missed in part or wholly. Every method shares that error.", "ωB97M-V": 163.1, "PBE0-D3(BJ)": 160.3, "r²SCAN-D4": 145.8, "ωB97M(2)": 177.5, "CCSD(T)": 175.1}, {"member": "TeCl(NEtMe) (Z = Cl)", "note": "TeCl has a degenerate ground state, whose spin–orbit lowering (about 22 kJ/mol to first order) is treated only roughly, and may be missed in part or wholly. Every method shares that error.", "ωB97M-V": 186.8, "PBE0-D3(BJ)": 186.7, "r²SCAN-D4": 175.4, "ωB97M(2)": 202.9, "CCSD(T)": 199.7}, {"member": "Te(NEtMe)2 (Z = NEtMe, ethylmethylamido)", "ωB97M-V": 169.9, "PBE0-D3(BJ)": 162.8, "r²SCAN-D4": 145.8, "ωB97M(2)": 180.7, "CCSD(T)": 180.7}], "agreement": {"margin": 4.0, "all methods": {"on_each_member's_sign": {"agree": 4, "disagree": 0}, "on_each_pair's_order": {"agree": 3, "disagree": 0, "too_close_to_tell": 3}}, "PBE0-D3(BJ) against ωB97M-V": {"on_each_member's_sign": {"agree": 4, "disagree": 0}, "on_each_pair's_order": {"agree": 4, "disagree": 0, "too_close_to_tell": 2}, "mean_difference": -2.85, "mean_absolute_difference_as_percent_of_the_mean_size": 1.7, "mean_absolute_difference_in_changes_between_members_as_percent_of_their_mean_size": 25.4}, "r²SCAN-D4 against ωB97M-V": {"on_each_member's_sign": {"agree": 4, "disagree": 0}, "on_each_pair's_order": {"agree": 3, "disagree": 0, "too_close_to_tell": 3}, "mean_difference": -17.2, "mean_absolute_difference_as_percent_of_the_mean_size": 10.1, "mean_absolute_difference_in_changes_between_members_as_percent_of_their_mean_size": 44.6}, "ωB97M(2) against ωB97M-V": {"on_each_member's_sign": {"agree": 4, "disagree": 0}, "on_each_pair's_order": {"agree": 4, "disagree": 0, "too_close_to_tell": 2}, "mean_difference": 13.9, "mean_absolute_difference_as_percent_of_the_mean_size": 8.2, "mean_absolute_difference_in_changes_between_members_as_percent_of_their_mean_size": 18.2}, "CCSD(T) against ωB97M-V": {"on_each_member's_sign": {"agree": 4, "disagree": 0}, "on_each_pair's_order": {"agree": 5, "disagree": 0, "too_close_to_tell": 1}, "mean_difference": 11.8, "mean_absolute_difference_as_percent_of_the_mean_size": 7.0, "mean_absolute_difference_in_changes_between_members_as_percent_of_their_mean_size": 7.5}}}, {"quantity": "the length of the bond that breaks, in Å", "methods_and_checks": ["Relaxed in PBE0-D3(BJ), in the DFT code. On 33 measured gas-phase bond lengths, PBE0-D3(BJ) is off by a mean of 0.009 Å (0.5%), and passes the marks that were set beforehand."], "members": [{"member": "TeH(NEtMe) (Z = H)", "PBE0-D3(BJ)": 2.022}, {"member": "TeMe(NEtMe) (Z = Me)", "PBE0-D3(BJ)": 2.025}, {"member": "TeCl(NEtMe) (Z = Cl)", "PBE0-D3(BJ)": 1.961}, {"member": "Te(NEtMe)2 (Z = NEtMe, ethylmethylamido)", "PBE0-D3(BJ)": 2.003}]}]}